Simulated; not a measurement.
{"formula": "Mn4As3", "space_group": "C2/m", "property": "magnetic moments under pressure", "method": {"name": "r²SCAN, from cells of slightly less and more volume with the shape and atoms relaxed, at 0 K", "program": "dft", "known_error": "In our tests of r²SCAN on three strongly magnetic metals, the net moment's fall with pressure was within 12% of the measured one in two of them, but three times too small in YFe₂, and in 29 crystals whose d ln m/d ln V was 1 or more, another meta-GGA found no magnetic order in half, and typically differed by a factor of two in the rest."}, "notes": ["r²SCAN can give V, Cr or Mn moments that are too large, or that the real metal lacks, and may then make it far too soft. In one test, on ten metals in which a third or more of the atoms were of those elements and had at least 1 μB, three bulk moduli were 24 to 43% below the measured ones, and the rest within 18%.", "The remaining notes are on the crystal's structure and ground state.", "A non-collinear magnetic order, of which none was calculated, may be lower.", "r²SCAN can give a metal moments that are too large, or that the real one lacks, and can choose the wrong order.", "r²SCAN's large moments on Mn made several metals' volumes over 5% too large in our tests."], "caution": "The crystal's structure or ground state is in some doubt; see the notes after the results.", "structure": {"cell": {"a": 13.607, "b": 3.723, "c": 9.645, "beta": 101.32}, "sites": [["Mn", "2a", 0, 0, 0], ["Mn", "2c", 0, 0, 0.5], ["Mn", "4i", 0.2218, 0, 0.1562], ["Mn", "4i", 0.3418, 0, 0.5523], ["Mn", "4i", 0.436, 0, 0.2724], ["As", "4i", 0.0677, 0, 0.2762], ["As", "4i", 0.1814, 0, 0.6511], ["As", "4i", 0.3648, 0, 0.0135]], "relaxed_in": "r²SCAN", "starting_structure": "a calculated one from the Materials Project"}, "values": {"log_moment_slope_with_log_volume": 0.59, "hydrostatic_bulk_modulus_GPa": 65.3}, "ground_state": {"method": "r²SCAN", "program": "dft", "energy_above_hull_meV_per_atom": 23, "magnetic_order": "ferrimagnetic", "kind_of_order_is_decided_in_this_method": false}, "notes_on_the_results": {"notes": ["With 2% less and more volume (steps of 0.02 in ln V), and the shape and atoms relaxed, in the same magnetic order, the pressure changes by +1.34 and −1.27 GPa, which is a bulk modulus of 65.3 GPa. Each 1% of volume changes a by 0.27%, b by 0.38% and c by 0.34%, and the angles too.", "The integral of the spin density's size, which is 2.41 μB per atom, changes by −1.22% when squeezed and by +1.14% when stretched, so d ln m/d ln V is 0.59. The net moment changes by −0.034 and +0.025 μB per formula unit.", "The remaining notes are on the crystal's structure and ground state.", "Learned potentials relaxed some other structures of this formula and put them higher, and DFT didn't calculate them, so one may still be lower.", "The magnetic order is undecided, since the lowest states are too close to rank with confidence.", "In its magnetic order, a distortion shifts atoms by up to 0.03 Å, which is averaged out in the structure that is given."]}, "run_times": {"this_property": ["r²SCAN relaxation in a fixed cell, 7 runs (14 atoms, 400 k-points, spin-polarised): from 2.4 min (3 steps) to 3.2 min (4 steps) on 16 vCPUs (AMD EPYC), summing to 19 min."]}}